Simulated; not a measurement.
{"what": "The least recoil energy that knocks SiF₂ off a surface, as in sputtering and in the ion step of plasma atomic layer etching", "surface": "Si₀.₅Ge₀.₅(100)-(2×1), with one H on each dimer atom, then modified (added HF: 2 in the cell, or 1.6 per nm²)", "kick": "It's given to the group SiF₂, led by its Si, along the outward normal. All its atoms get the same velocity, whereas a real collision usually hits one. Of a recoil of the Si alone, only 43% would be the motion of the group as a whole, so its threshold could be quite different.", "series": "Other records change the material, its ending, the modifier, its coverage, the kicked atoms or the angle.", "method": "Born–Oppenheimer molecular dynamics in plane-wave PAW DFT, with r²SCAN in VASP, a cutoff of 400 eV and no dipole correction. It has a shifted 2×2 mesh, Gaussian smearing of 0.08 eV, whose free energy it follows, and the PAW files F, Ge, H and Si.", "search": "The kicked atoms are given one common velocity, and the rest start still, at 0 K. Velocity Verlet moves them on VASP's forces, with no thermostat and a time step that keeps each move under about 0.1 Å. As bonds stretch, the electrons are solved again from spin-polarised starts, and a lower state is taken. A trial near the threshold then goes back to about where that state became the lower. The energy that it still gains is added to the outward motion of the kicked atoms and their ligands. A trial ends once the leading atom has turned back, or has come clear, with whatever it carries, by 2.5 Å more than the covalent radii's sum and at least 4 Å, or by 0.8 Å less once it's over the whole slab and pulled by under 0.2 eV/Å. One that does neither in 1.6 ps or 700 steps, or that nears the slab's next image, counts as not leaving. One that is clear counts as leaving if it has energy to spare. That is its kinetic energy along the normal, less the binding that remains and the numerical drift of the total energy, of which a hot molecule, or one with atoms that weren't kicked, is charged only its rise's share. The binding comes from the slab and the fragment calculated apart, each neutral and as it stands. Kicks are tried until one that takes it off and one that doesn't lie within 6%. That assumes that a stronger kick never does less, which can fail where the atom runs into others or can take them with it. Where that seemed likely, a weaker kick was tried too.", "limits": "This is one site and one direction, and counts only the first flight. What leaves is taken to be neutral, and the electrons stay in their lowest state that was found. Their total spin is free to change, which a real flight may be too quick for, and would then cost more. There are no vibrations, which would spread the threshold, and no spin–orbit coupling, which would lower it for a heavy open-shell atom. It isn't the ion energy at which sputtering begins, since an ion passes on only part of its energy, and that has to be turned outwards.", "check_against_measurements": "Three thresholds in r²SCAN were checked against electron-beam damage. A threshold's largest part is the energy to free an atom, which was checked by 24 elements' cohesive energies, without zero-point or spin–orbit terms. In r²SCAN those are a mean of 0.36 eV (6%) off, and the differences between elements 0.51 eV (25%), of which 94% have the right sign. The three thresholds meet the marks that were set beforehand, and those differences miss theirs, of 20%. Neither check has a surface of this sort, so it's unchecked.", "slab": "F₂Ge₂₈H₂₆Si₂₈, over 122 Å². The slab was cut from the bulk crystal, with 7 atomic layers and an H-capped back. The lowest 2 layers and their H are held. Of the surface before its modification: The alloy is one random arrangement, with each layer half Ge and every dimer Si–Ge, whereas Ge gathers at a real face. The modified layer is the lowest, in r²SCAN+rVV10 in our DFT code, of those that learned potentials proposed after 4,106 trial structures. A plasma leaves a layer that is less ordered, and often thicker. Its lattice is r²SCAN+rVV10's, from our DFT code. Its free atoms were relaxed in r²SCAN in VASP, to a largest force of 0.03 eV/Å.", "threshold_in_r²SCAN": {"eV": 4.78, "between_eV": [4.653, 4.909], "found": "as the middle of those two kicks, to within 2.7%", "the_Si_leaves_just_above_it_as": "SiF₂", "ratio_to_the_frozen_removal_energy": 1.37}, "the_kicked_atoms": {"about": "In r²SCAN, before the kick. Bonds are judged by distance, up to 1.25 times the covalent radii's sum, but none is counted between a compound's cations, and only one for an H on a non-metal. Bader's charges scatter by about 0.1 e between like atoms, and divide a bond between the host's own atoms unreliably.", "kicked_mass_Da": 66.1, "depth_of_the_Si_under_the_highest_atom_Å": 1.45, "bonds_to_the_rest_Å": {"Si–Si": [2.34], "Si–Ge": [2.37]}, "bonds_within_the_group_Å": {"Si–F": [1.6, 1.61]}, "Bader_charges_e": {"the_kicked_Si": 1.64, "the_whole_group": -0.08, "mean_of_the_atoms_that_hold_it": {"Ge": -0.14, "Si": 0.1}}, "the_slab's_gap_on_these_k_points_eV": 1.76}, "frozen_removal_energy": {"about": "The energy to take the kicked atoms far away with every atom frozen, theirs and the slab's, as single points on the r²SCAN structure. The slab and the free atoms are each neutral, and each the lowest that a few starting spins led to. The other methods start from r²SCAN's electronic states, and only rVV10 has long-range dispersion. Nothing relaxes, so it's more than a desorption energy.", "eV": {"r²SCAN": 3.48, "r²SCAN+rVV10": 3.71, "PBEsol": 3.31, "RPBE": 2.6, "HSE06": 3.41}, "the_methods": "agree that it costs energy", "spread_eV": 1.11, "spread_%_of_r²SCAN's": 31.8, "moments_in_r²SCAN_μB": {"free SiF₂": 0, "the slab that is left": 0.0}}, "trials_in_r²SCAN": [{"kick_eV": 4.653, "outcome": "the Si turned back", "after_fs": 120, "steps_calculated": 80, "highest_rise_of_the_group's_centre_Å": 1.78, "gained_by_changes_of_spin_state_eV": 0.02, "drift_of_the_total_energy_%_of_the_kick": 0.7}, {"kick_eV": 4.909, "outcome": "SiF₂ leaves", "after_fs": 481, "steps_calculated": 331, "highest_rise_of_the_group's_centre_Å": 3.56, "kinetic_energy_along_the_normal_eV": 0.04, "binding_that_remains_eV": 0.02, "spare_eV": 0.04, "gained_by_changes_of_spin_state_eV": 0.04, "drift_of_the_total_energy_%_of_the_kick": -0.4}, {"kick_eV": 5.179, "outcome": "SiF₂ leaves", "after_fs": 312, "steps_calculated": 208, "highest_rise_of_the_group's_centre_Å": 3.84, "kinetic_energy_along_the_normal_eV": 0.22, "binding_that_remains_eV": 0.02, "spare_eV": 0.19, "gained_by_changes_of_spin_state_eV": 0.04, "drift_of_the_total_energy_%_of_the_kick": 1.3}], "the_slowest_flight_that_left": {"about": "In r²SCAN, after the kick of 4.909 eV. The rise, the kinetic energy and the pull are along the normal, for the centre of mass of the kicked atoms with any ligands that hung on them, less any that have broken away. Their moment is that within the PAW spheres, which hold only part of it.", "columns": ["fs", "rise_Å", "kinetic_energy_eV", "the_cell's_potential_energy_eV", "pull_back_eV_per_Å", "moment_μB"], "rows": [[14.8, 0.54, 4.02, 0.83, 2.79, 0.0], [29.8, 1.01, 2.58, 2.0, 3.29, 0.0], [52.3, 1.5, 1.01, 3.35, 2.96, 0.0], [107.8, 2.0, 0.06, 4.34, 0.51, 0.0], [236.8, 2.5, 0.09, 3.91, -0.06, 0.01], [341.8, 3.0, 0.07, 3.75, 0.04, 0.0], [464.8, 3.5, 0.05, 3.93, 0.04, 0.0]], "hardest_pull_eV_per_Å": 3.29, "at_a_rise_of_Å": 1.01, "as_SiF₂_comes_clear": {"angle_from_the_normal_deg": 6, "kinetic_energy_of_its_sideways_motion_eV": 0.0, "kinetic_energy_of_its_rotation_and_vibration_eV": 0.16, "kinetic_energy_of_the_slab_eV": 0.76, "largest_move_of_an_atom_of_the_slab_Å": 0.8}}, "tests_of_the_method": {"The frozen removal energy in r²SCAN on a Γ-centred 3×3 mesh": {"eV": 3.48, "difference_eV": -0.01, "difference_%": -0.2}}, "structure": {"about": "In Å, with atoms counted from 0.", "cell": [[11.067, 0.0, 0.0], [0.0, 11.067, 0.0], [0.0, 0.0, 24.6]], "symbols": ["Si", "Si", "Ge", "Si", "Ge", "Si", "Ge", "Ge", "Ge", "Si", "Ge", "Si", "Si", "Si", "Ge", "Ge", "H", "H", "H", "H", "H", "H", "H", "H", "H", "H", "H", "H", "H", "H", "H", "H", "Si", "Ge", "Ge", "Si", "Ge", "Si", "Si", "Ge", "Si", "Ge", "Si", "Ge", "Si", "Ge", "Ge", "Si", "Ge", "Si", "Si", "Ge", "Si", "Ge", "Ge", "Si", "Ge", "Si", "Si", "Ge", "Ge", "Ge", "Si", "Si", "Si", "Ge", "Si", "Ge", "Ge", "Si", "H", "H", "H", "H", "H", "H", "F", "F", "H", "Si", "Ge", "H", "H", "H"], "positions": [[8.3, 5.533, 2.959], [0.0, 8.3, 2.959], [8.3, 0.0, 2.959], [0.0, 2.767, 2.959], [2.767, 5.533, 2.959], [5.533, 8.3, 2.959], [2.767, 0.0, 2.959], [5.533, 2.767, 2.959], [9.683, 4.15, 4.343], [1.383, 6.917, 4.343], [9.683, 9.683, 4.343], [1.383, 1.383, 4.343], [4.15, 4.15, 4.343], [6.917, 6.917, 4.343], [4.15, 9.683, 4.343], [6.917, 1.383, 4.343], [7.483, 4.721, 2.046], [9.133, 6.326, 2.044], [0.831, 9.102, 2.049], [10.237, 7.505, 2.044], [7.467, 10.225, 2.018], [9.121, 0.841, 2.006], [10.257, 1.954, 2.036], [0.807, 3.582, 2.037], [3.584, 6.371, 2.0], [1.93, 4.685, 2.029], [6.342, 9.119, 2.042], [4.724, 7.488, 2.036], [1.928, 10.234, 2.017], [3.598, 0.842, 2.015], [6.372, 3.599, 2.017], [4.704, 1.916, 2.021], [0.051, 5.528, 5.701], [2.748, 8.301, 5.75], [11.082, 0.044, 5.765], [2.727, 2.789, 5.673], [5.541, 5.517, 5.718], [8.278, 8.29, 5.683], [5.533, 11.048, 5.72], [8.311, 2.75, 5.786], [1.367, 4.124, 7.091], [4.166, 6.917, 7.181], [1.425, 9.739, 7.112], [4.085, 1.351, 7.038], [6.906, 4.143, 7.104], [9.696, 6.925, 7.033], [6.915, 9.659, 7.126], [9.71, 1.403, 7.185], [2.735, 5.485, 8.549], [5.576, 8.275, 8.579], [2.757, 11.064, 8.515], [5.486, 2.734, 8.434], [8.276, 5.543, 8.362], [11.102, 8.377, 8.442], [8.349, 11.051, 8.572], [0.009, 2.783, 8.507], [4.193, 4.115, 9.965], [6.997, 6.835, 9.846], [4.147, 9.672, 9.844], [6.898, 1.43, 9.927], [9.638, 4.238, 9.839], [1.325, 6.938, 9.925], [9.738, 9.638, 9.93], [1.357, 1.374, 9.847], [6.066, 5.084, 11.116], [8.805, 7.774, 11.132], [5.591, -0.115, 11.163], [7.789, 3.337, 11.168], [2.913, 8.197, 11.266], [-0.102, 11.18, 11.193], [8.196, 2.989, 12.614], [8.413, 8.09, 12.585], [2.252, 8.93, 12.443], [3.921, 7.183, 11.849], [5.748, 5.478, 12.516], [-1.073, 12.136, 11.799], [4.825, 0.596, 12.382], [6.588, -1.143, 11.901], [0.646, 10.544, 12.307], [10.534, 6.045, 11.125], [2.548, 2.887, 11.275], [3.067, 2.258, 12.57], [1.51, 3.963, 11.671], [10.853, 5.65, 12.526]], "held_atoms": [0, 1, 2, 3, 4, 5, 6, 7, 8, 9, 10, 11, 12, 13, 14, 15, 16, 17, 18, 19, 20, 21, 22, 23, 24, 25, 26, 27, 28, 29, 30, 31], "kicked_atoms": [66, 76, 77], "direction_of_the_kick": [0, 0, 1], "moves_of_over_0.2_Å_by_the_end_of_the_trial_at_4.909_eV": {"Ge 56": [-0.1, -0.07, -0.25], "Si 58": [0.29, 0.31, -0.15], "Ge 59": [-0.48, -0.47, -0.19], "Ge 61": [0.17, 0.33, 0.13], "Si 62": [-0.1, -0.03, -0.19], "Si 64": [-0.06, -0.16, -0.21], "Si 66": [0.15, -0.05, 4.68], "Ge 67": [-0.11, -0.28, -0.25], "Ge 68": [0.4, 0.42, 0.12], "Si 69": [-0.07, -0.12, -0.16], "H 70": [-0.14, -0.18, -0.21], "H 72": [0.38, 0.42, 0.11], "H 73": [0.34, 0.35, 0.09], "H 74": [-0.08, -0.26, -0.19], "F 76": [0.32, 0.41, 2.49], "F 77": [0.06, 0.05, 2.99], "H 78": [-0.12, -0.25, -0.2], "Ge 80": [0.19, -0.23, -0.05], "H 81": [0.55, -0.43, -0.39], "H 82": [0.33, -0.38, 0.4]}}, "run_times": ["r²SCAN relaxation in VASP (84 atoms): 468 s on 32 vCPUs (Intel Xeon).", "single point in VASP (r²SCAN), 6 runs (81 to 84 atoms): 71 to 540 s each on 32 vCPUs (AMD EPYC, Intel Xeon).", "single points of a free atom or molecule in VASP, in several spin states (r²SCAN), 3 runs (3 atoms): 41 to 57 s each on 16 vCPUs (AMD EPYC, Intel Xeon).", "a leg of a r²SCAN trajectory in VASP, 8 runs (84 atoms): 1,301 to 5,692 s each on 32 vCPUs (AMD EPYC, Intel Xeon).", "single points in VASP (r²SCAN, r²SCAN+rVV10, PBEsol, RPBE), 2 runs (81 to 84 atoms): 140 to 426 s each on 32 vCPUs (AMD EPYC).", "single points of a free atom or molecule in VASP, in several spin states (r²SCAN, r²SCAN+rVV10, PBEsol, RPBE) (3 atoms): 47 s on 16 vCPUs (Intel Xeon).", "r²SCAN single point in VASP, with Bader's charges by critic2 (84 atoms): 103 s on 32 vCPUs (AMD EPYC).", "single points in VASP (r²SCAN, HSE06), 2 runs (81 to 84 atoms): 1,203 to 1,775 s each on 32 vCPUs (Intel Xeon).", "single points of a free atom or molecule in VASP, in several spin states (r²SCAN, HSE06) (3 atoms): 45 s on 16 vCPUs (Intel Xeon)."]}